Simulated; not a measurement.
{"formula": "MoSeS", "space_group": "P-3m1", "property": "point defect", "of": {"defect": "Se on S's site"}, "method": {"name": "r²SCAN+rVV10 supercell at one k-point, searched from several starting structures in PBEsol, corrected for its size, and set against HSE06's band edges", "program": "VASP 6.6.1, with our DFT code for the band edges and the permittivity, and pydefect 0.10.1 for the correction"}, "notes": ["Charges from +2 to −2 were calculated, in a supercell of 54 atoms whose images lie 9.7 Å apart. There, at one mean-value k-point, away from Γ, VASP relaxed 15 defect structures with PBEsol, and then, with r²SCAN+rVV10, the best at each charge that the defect held. A relaxation stops, often at its first step in the second functional, once it is predicted to gain under 4 meV more in the first or 8 meV in the second, and that gain is counted. One that runs out of steps may have up to 50 meV left. The size correction (after Kumagai and Oba) uses a static permittivity of 6.3 to 15.8 by axis.", "An electron that might trap itself beside it wasn't sought. Only the nearest neighbours are listed, so longer bonds may be left out."], "caution": "The crystal's structure or ground state is in some doubt; see the notes after the results.", "values": {"host_band_gap_eV": 1.26, "stable_charges": [0], "transition_levels": [], "formation_energy_with_fermi_level_at_valence_band_top_eV": {"0": -0.05}, "formation_energy_with_fermi_level_in_mid_gap_eV": -0.05, "growth_for_these_energies": {"favours_the_defect": "most", "chemical_potentials_from_elements_at_0_K_eV": {"Se": 0.0, "S": -0.35}, "in_equilibrium_with": ["the phases into which the crystal would decompose, in its place", "solid MoS₂ from the Materials Project", "solid Mo₃Se₄S₂ from our own calculations"]}}, "structure": {"cell": {"a": 3.238, "c": 12.775}, "sites": [["Mo", "2d", "1/3", "2/3", 0.2401], ["Se", "2d", "1/3", "2/3", 0.6276], ["S", "2d", "1/3", "2/3", 0.8791]], "relaxed_in": "r²SCAN+rVV10", "starting_structure": "a calculated one from the Open Quantum Materials Database"}, "ground_state": {"method": "r²SCAN+rVV10", "program": "our DFT code", "energy_above_hull_meV_per_atom": 10, "magnetic_order": "none"}, "notes_on_the_results": {"notes": ["Aligned by the mean electrostatic potential, HSE06's valence-band top lies 0.25 eV below r²SCAN+rVV10's, and its conduction-band bottom 0.18 eV above r²SCAN+rVV10's, whose gap is 0.83 eV with the supercell's settings. Unless it is said below, a deep level stays put while those edges move, so its depth changes by that edge's shift.", "The defect is neutral at every Fermi level, with no level in the gap.", "At a charge of 0, it has 3 Mo at 2.53 Å, where S had 3 Mo at 2.41 Å.", "These energies put the crystal 10 meV per atom above its competing phases of other formulas, which is within the functional's error, so it is taken as level with them, which narrows the chemical potentials' range or fixes them.", "When neutral it costs about nothing, so it mixes freely with the host.", "The remaining notes are on the crystal's structure and ground state.", "At its size, the gap in r²SCAN+rVV10 is typically 20 to 40% too narrow, by our tests, and can be under half the real one."], "on_the_method": {"known_error": "This sort of defect wasn't checked systematically, but donors' levels deeper than 0.1 eV were 0.4 eV from measured ones on average, and anion vacancies' 0.6 eV; formation energies were 0.5 eV off for Schottky and Frenkel pairs, nearly all in halides, and a like calculation of neutral oxygen vacancies was 0.8 eV off."}}, "run_times": {"this_property": ["Our DFT code, r²SCAN single point, 2 runs (6 atoms): 5 s (98 k-points) and 9 s (432 k-points) on 4 vCPUs.", "Our DFT code, r²SCAN single point with band energies, 3 runs (6 atoms, 225 k-points): from 5 s (bands at 21 k-points) to 13 s (bands at 179 k-points) on 4 vCPUs (AMD EPYC), summing to 26 s.", "Our DFT code, HSE06 single point with band energies (6 atoms, 225 k-points, bands at 1 k-point): 59 s on 16 vCPUs (AMD EPYC).", "Our DFT code, HSE06 single point (6 atoms, 225 k-points): 38 s on 16 vCPUs (AMD EPYC).", "Our DFT code, r²SCAN single point with band energies (6 atoms, 225 k-points, bands at 4 k-points): 6 s on 4 vCPUs (AMD EPYC).", "Our DFT code, r²SCAN DFPT Γ-point phonons, permittivity and Born charges with their ground state (6 atoms, 225 k-points, further k-points of its own for the field's response): 25 s on 16 vCPUs (AMD EPYC).", "pydefect, finite-size charge corrections, 12 runs: 2 s each on 4 vCPUs (Intel Xeon), summing to 24 s.", "Its runs, timed or not, include those on the perfect crystal, and any on an element, but not those behind its hull of competing phases."]}}